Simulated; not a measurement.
{"formula": "Y2Ir2O7", "space_group": "Fd-3m", "property": "vacancy", "of": {"defect": "Ir vacancy", "charge": 0}, "method": {"name": "r²SCAN supercell, relaxed in a fixed cell", "program": "dft", "known_error": "In 25 pure metals the vacancy's energy was 0.3 eV from the measured one on average and up to 1.1 eV off; no alloy or metallic compound was checked, and of magnetic compounds only two oxides, whose O vacancies were 0.3 and 0.9 eV too high."}, "notes": ["The values leave out spin–orbit coupling.", "The remaining notes are on the crystal's structure and ground state.", "Without a U, r²SCAN can turn an insulating oxide or halide with moments into a metal.", "The magnetic orders were compared without spin–orbit coupling, which is strong on Ir, and can change which is lowest.", "r²SCAN can give a metal moments that are too large, or that the real one lacks, and can choose the wrong order."], "caution": "The crystal's structure or ground state is in some doubt; see the notes after the results.", "values": {"formation_energy_with_its_atom_put_in_its_element_eV": null, "element_as": null, "change_of_net_moment_muB": null}, "structure": {"origin_choice": 2, "cell": {"a": 10.164}, "sites": [["Y", "16c", 0, 0, 0], ["Ir", "16d", 0.5, 0.5, 0.5], ["O", "8a", 0.125, 0.125, 0.125], ["O", "48f", 0.4128, 0.125, 0.125]], "relaxed_in": "r²SCAN", "starting_structure": "a calculated one from the Materials Project"}, "ground_state": {"method": "r²SCAN", "program": "dft", "energy_above_hull_meV_per_atom": 0, "magnetic_order": "ferromagnetic"}, "notes_on_the_results": {"notes": ["Its energy isn't settled. It changes the moments of atoms over 5.1 Å away by up to 0.6 μB, so the supercell has left the crystal's magnetic state. In a supercell of 88 atoms that repeats every 10.2 Å, the calculation gave 4.33 eV for the vacancy, against fcc Ir (space group Fm-3m). The cell's net moment changed by −2.39 μB. A lone vacancy's energy in this crystal may be very different, so nothing here counts as a value. A learned potential (PET-OMat) gave DFT its first guess.", "The remaining notes are on the crystal's structure and ground state.", "The Ir ions lie on a symmetry axis and, by a rough count from the net moment, may have their d level partly filled, and no run started from a Jahn–Teller distortion that alternates from ion to ion. So r²SCAN could have missed a gap that needs such a distortion, or an order of the orbitals or charges.", "Spin–orbit coupling takes the ground state's density of states at the Fermi level from 0.25 to 0.39 per eV per atom.", "Spin–orbit coupling takes the ground state's largest spin moment from 0.50 to 0.26 μB."]}, "run_times": {"this_property": ["The learned potential PET-OMat, relaxations of a supercell with a vacancy (87 atoms, 1 defect position): 60 s on 16 vCPUs (AMD EPYC).", "r²SCAN relaxation in a fixed cell, 2 runs (3×3×3 k-mesh, spin-polarised): 86 s (87 atoms, 6 steps) and 87 s (88 atoms, 4 steps) on 16 vCPUs (AMD EPYC).", "r²SCAN single point, 3 runs (spin-polarised): from 10 s (22 atoms, 8×8×8 k-mesh) to 2.7 min (87 atoms, 128 k-points) on 16 vCPUs (AMD EPYC), summing to 3.7 min.", "r²SCAN single point (22 atoms, 108 k-points, spin-polarised): 13 s on 4 vCPUs (AMD EPYC).", "Together these used 2.0 vCPU-hours.", "Its runs, timed or not, include those on the perfect crystal, but not any shared ones behind its element's energy."]}}